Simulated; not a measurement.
{"formula": "B6Sb", "space_group": "R-3m", "property": "refractive index and optical absorption", "method": {"name": "r²SCAN by independent particles, moved to HSE06's gap, without excitons, local fields, phonons or spin–orbit coupling", "program": "dft", "known_error": "In our tests on 54 crystals with direct gaps over 1.2 eV, it missed the refractive index measured below the gap by 3% on average, while Abbe numbers were about a quarter too high, and absorption near the edge was often only half the measured."}, "notes": ["If p, d or f levels of Sb form a band edge, spin–orbit coupling mixes them, which can brighten a weak or forbidden transition, though not one that parity forbids, and can shrink the spread between polarisations.", "The onsets share the error of HSE06's gap. In our tests on 150 semiconductors to which it gave 1 to 4 eV, HSE06 missed the measured gap by 0.3 eV on average, and was up to about 1 eV too narrow in ionic ones.", "Coordinates of k are in the reciprocal axes of the conventional cell.", "The remaining notes are on the crystal's structure and ground state.", "The gap in r²SCAN is typically 20 to 30% too narrow, by our tests."], "values": {"refractive_index_at_long_wavelengths": 2.8, "electronic_permittivity": 7.81, "refractive_index_at_589_nm": 2.93, "refractive_index_at_589_nm_by_polarisation": {"across c": 2.88, "along c": 3.02}, "birefringence_at_long_wavelengths": 0.094, "birefringence_at_589_nm": 0.136, "abbe_number": 18, "onset_of_direct_absorption_at_1_per_μm_eV": 3.58, "onset_above_band_gap_eV": 0.66, "onset_of_direct_absorption_at_10_per_μm_eV": 3.87, "direct_absorption_at_589_nm_per_μm": 0, "efficiency_of_an_ideal_solar_cell_0.5_μm_thick_by_direct_absorption_percent": 1.1}, "structure": {"cell": {"a": 6.444, "c": 12.062}, "sites": [["B", "18h", 0.1015, 0.8985, 0.3806], ["B", "18h", 0.1418, 0.8582, 0.5275], ["Sb", "6c", 0, 0, 0.1104]], "relaxed_in": "r²SCAN", "starting_structure": "a calculated one from the Open Quantum Materials Database"}, "ground_state": {"method": "r²SCAN", "program": "dft", "energy_above_hull_meV_per_atom": 1, "magnetic_order": "none"}, "notes_on_the_results": {"notes": ["Every transition is moved up by 0.54 eV, which makes the least direct gap 3.18 eV, as in HSE06. The band gap in HSE06 is 2.92 eV, and without phonons nothing is absorbed between the two.", "The transition across r²SCAN's least direct gap, at the zone-boundary point k = (0, 0, 1.5), is weak: its Kane energy 2|p|²/m is 0.79 eV, as a mean over polarisations (0.00 across c and 2.4 along c). The first transition at that point whose mean Kane energy is 1 eV or more lies 0.82 eV higher.", "Direct absorption that is under 1 per μm, but can still matter in a thick piece, begins at the least direct gap of 3.18 eV.", "Some polarisation reaches 1 per μm at 3.57 eV, and at 3.76 eV all of them do, a spread of 0.20 eV. By axis, it is first reached at 3.57 eV across c and 3.76 eV along c.", "Up to 10 eV, the mean ε₂, smoothed by 0.1 eV, has a peak of 19 at 6.8 eV.", "Sunlight (AM1.5G) offers 2.4 mA/cm² above the band gap of 2.92 eV, of which a film 500 nm thick on a mirror, with no reflection at its front, absorbs 0.5 by direct transitions. With only the radiative loss of a perfect absorber with that gap, a film's efficiency would be 1.1%."]}, "run_times": {"this_property": ["HSE06 single point with band energies (14 atoms, 72 k-points, bands at 2 k-points): 15 s on 16 vCPUs (AMD EPYC).", "r²SCAN single point with independent-particle optics (14 atoms, 5×5×5 k-mesh, 69 bands, k·p interpolation between the k-points): 26 s on 4 vCPUs (AMD EPYC).", "r²SCAN single point with independent-particle optics (14 atoms, 5×5×5 k-mesh, 1 k-point for the optics, 21 empty bands): 7 s on 4 vCPUs (AMD EPYC).", "Together these used 6.2 vCPU-minutes."]}}